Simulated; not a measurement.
{"formula": "CoF2", "space_group": "P4_2/mnm", "property": "the elastic constants, and the bulk, shear and Young's moduli, in a hybrid", "method": {"name": "small strains in a hybrid, starting from the crystal as relaxed in B3LYP", "program": "dft", "run_in": "B3LYP", "as_run": ["The DFT code strained the relaxed crystal in B3LYP. Its stresses aren't corrected for its coarse k-mesh, since r²SCAN may not hold this insulator's state."], "in_general": "The crystal is strained slightly along each independent direction, in the hybrid that relaxed it and its own magnetic order. Each cell's atoms are relaxed on a coarse k-mesh, and r²SCAN's change of stress on a fine one corrects for that, except in a magnetic or correlated insulator, or where a strain nearly closes r²SCAN's gap. The moduli are Hill's means at 0 K. The DFT code relaxes the crystal and each strained cell's atoms, and gives the stresses. Our own scripts combine them and fit the constants."}, "caution": "Some of these results are doubtful; see the notes after them.", "values": {"bulk_modulus_in_GPa": 105, "shear_modulus_in_GPa": 34, "Young's_modulus_in_GPa": 93}, "structure": {"cell": {"a": 4.744, "c": 3.21}, "sites": [["Co", "2a", 0, 0, 0], ["F", "4f", 0.3038, 0.3038, 0]], "relaxed_in": "B3LYP", "starting_structure": "a measured one from the Crystallography Open Database"}, "notes_on_the_results": {"notes": ["The DFT code strained the relaxed crystal in B3LYP. Its stresses aren't corrected for its coarse k-mesh, since r²SCAN may not hold this insulator's state.", "Elastic constants in GPa (atoms relaxed under strains of about 1%, x along a and y in the plane of a and b): C₁₁ = 118, C₁₂ = 99.4, C₁₃ = 82.5, C₃₃ = 197, C₄₄ = 38.7, C₆₆ = 83.1.", "A polycrystal, by Hill's mean: bulk modulus 105 GPa, shear modulus 34.4 GPa, Young's modulus 93.1 GPa, Poisson's ratio 0.35. The crystal is so anisotropic that the mean is only a rough guide, since Reuss's and Voigt's bounds put the shear modulus between 25.6 and 43.3 GPa."]}, "run_times": {"this_calculation": ["B3LYP relaxation in a fixed cell for the elastic constants, 5 runs (6 atoms, 64 k-points, spin-polarised): from 14 s to 47 s (both of those: 3 steps) on 16 vCPUs, summing to 2.3 min."]}}